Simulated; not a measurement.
{"formula": "CaIrO3", "space_group": "P6_322", "property": "plasma frequency and Fermi velocity", "method": {"name": "r²SCAN", "program": "The DFT code and BoltzTraP2 26.3.1", "known_error": "In our tests on 28 metals, its plasma frequencies missed the measured ones by 13% in the median and were mostly too high, most of all in the magnets Fe and FeSn, at 1.7 and 2.6 times the measured."}, "notes": ["BoltzTraP2 interpolated the bands from 330 irreducible k-points. The sums over the Fermi surface are at 300 K, without spin–orbit coupling. The plasma frequency is Drude's, unscreened. All electrons are taken to have one mean free path λ, which isn't calculated. Correlations that make electrons heavier are left out.", "These are the figures of the magnetic order that is given, and can change much with that order.", "The remaining notes are on the crystal's structure and ground state.", "Without a U, r²SCAN can turn an insulating oxide or halide with moments into a metal.", "r²SCAN can give a metal moments that are too large, or that the real one lacks, and can choose the wrong order."], "caution": "Some of these results are doubtful; see the notes after them.", "structure": {"cell": {"a": 5.49, "c": 5.179}, "sites": [["Ca", "2c", "1/3", "2/3", 0.25], ["Ir", "2b", 0, 0, 0.25], ["O", "6g", 0.7167, 0, 0]], "relaxed_in": "r²SCAN", "starting_structure": "a calculated one from the Alexandria database"}, "values": {"plasma_frequency_eV": 2.72, "rms_fermi_velocity_1e5_m_per_s": 2.99, "resistivity_times_mean_free_path_1e-16_ohm_m2": 25.1, "lowest_plasma_frequency_eV": 0.57, "highest_plasma_frequency_eV": 4.64, "resistivity_times_mean_free_path_along_best_axis_1e-16_ohm_m2": 9.33, "resistivity_times_mean_free_path_along_worst_axis_1e-16_ohm_m2": 160, "spin_polarisation_of_current_percent": -22}, "ground_state": {"method": "r²SCAN", "program": "dft", "energy_above_hull_meV_per_atom": 84, "magnetic_order": "ferromagnetic", "kind_of_order_is_decided_in_this_method": false}, "notes_on_the_results": {"notes": ["The plasma frequency is 0.57 eV in the ab plane and 4.64 along c, with a root mean square of 2.72.", "The resistivity times λ is 160 × 10⁻¹⁶ Ω m² in the ab plane and 9.33 along c, with a harmonic mean of 25.1.", "The mean plasma frequency is 1.70 eV for the majority spin and 2.12 eV for the minority spin, which add in squares. In these sums the two spins have 0.06 and 0.37 states per eV and atom, with root-mean-square velocities of 4.98 and 2.52 × 10⁵ m/s. With one relaxation time, the current's spin polarisation is 22%, in favour of the minority spin.", "Its free electrons move almost only along one direction. Such a metal often opens a gap by a Peierls distortion, which needs a larger cell or less symmetry than the relaxation allows.", "The remaining notes are on the crystal's structure and ground state.", "The crystal lies 84 meV per atom above another structure of this formula, a measured one (COD 9010357) in space group Cmcm.", "The magnetic order is undecided, since the lowest states are too close to rank with confidence.", "The Ir ions lie on a symmetry axis and, by a rough count from the net moment, may have their d level partly filled, and no run started from a Jahn–Teller distortion that alternates from ion to ion. So r²SCAN could have missed a gap that needs such a distortion, or an order of the orbitals or charges.", "The moments vanish in a run with spin–orbit coupling, so the magnetic order that is given may exist only without it."]}, "run_times": {"this_property": ["r²SCAN single point with band energies, 5 runs (10 atoms, 810 k-points, spin-polarised): from 15 s (bands at 60 k-points) to 39 s (bands at 320 k-points) on 16 vCPUs (AMD EPYC), summing to 2.3 min.", "BoltzTraP2, band interpolation and Boltzmann transport, 3 runs (10 atoms, 6 bands): from 6 s (60 irreducible k-points) to 6 s (330 irreducible k-points) on 4 vCPUs (AMD EPYC), summing to 18 s.", "Together these used 39 vCPU-minutes."]}}